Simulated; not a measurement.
{"kind": "a ferroelectric domain wall's energy and its barrier to moving", "material": "Hf₀.₅Zr₀.₅O₂ (ordered, in planes that alternate along a)", "phase": "the polar orthorhombic phase (Pca2₁), with its long axis a, its polar and spacer layers of oxygen stacked along b, and its polar axis c. Its non-polar parent is taken as the cubic fluorite", "condition": "on its own relaxed lattice", "wall": "180° wall on (010), with the tetragonal pattern reversed and the polar layers in register, which is locally Pbca", "domains": "B is A under the operation (a,b,−c) about a cation's site of the cubic fluorite. The tetragonal pattern is the oxygen columns' alternating shift along a.", "route": "As the wall moves, the threefold oxygens pass through the cations' plane, into the next tetrahedron along c. A layer that is half switched shears towards the monoclinic phase, and isn't counted as a form of this wall.", "method": "Plane-wave PAW DFT at 0 K, with no applied field and no zero-point energy, in our DFT code, whose builds are named with the runs below. The main method is r²SCAN+rVV10, on whose forces the structures were relaxed. The periodic cell has 132 sites and two walls, and is 55 Å long. Its first two vectors are the single domain's, and its third was free. The two domains were joined at a plane and relaxed, from 1 start. The learned potential PET-MAD then relaxed 15 shaken or shifted copies of one wall, and found no other low form that passed our tests, which bar a sheared one. The step is a climbing elastic band of 9 images, on which one wall moves by 5.04 Å to its next like place, everywhere at once. PET-MAD relaxed 4 starting paths, and DFT 2 of them, with steps that the potential proposed. The barrier counts from the wall's own form, and a band can pass a monoclinic layer that lies lower than its images show. For those starts and steps, a rough term for long-range electric fields was added to the potential. All that was done again in r²SCAN and PBEsol, each from its own relaxed crystal. The values in LDA and HSE06 are single points on the main method's structures, stretched to each one's own lattice, which tend to agree better than separate relaxations would. Our DFT code's energies are on a 4×4×1 k-mesh through Γ, where the relaxations had it shifted, at a cutoff of 540 eV (510 in HSE06). Its search for lower electronic states was on for each of those points, which were closed shells, without spin. A real wall moves far more easily, by small nuclei and with the help of heat.", "numerical_checks": "In a few early wurtzites and PbTiO₃, VASP's wall energies and barriers on the same structures lay within 3% of these. In 19 walls a search three times as wide changed no energy by over 0.1%, and lowered no barrier by over 3.4 mJ/m² (7%). In short cells of 17 wurtzites and PbTiO₃ the RPA's wall energies lay 3 to 14% over r²SCAN's, and its barriers within 9%. In AgI, CuI and CuBr its energies were 25 to 290% higher, and its barriers up to 41%. In nine fluorites its energies lay within 3%, but for the Pbca wall's, which were about 10 mJ/m² (35 to 71%) lower, and its barriers were up to 54% higher. In longer cells GaN's values moved by under 1%, and the energy and barrier of PbTiO₃'s 90° wall by 1.5 and 11%.", "series": ["Domain walls in Hf₀.₅Zr₀.₅O₂ (ordered, in planes that alternate along a), on its own relaxed lattice, changing the wall", "The 180° wall on (010), with the tetragonal pattern reversed and the polar layers in register, which is locally Pbca, moving so that the threefold oxygens pass through the cations' plane, into the next tetrahedron along c, in crystals of the fluorite family on their own lattices, changing the crystal"], "lab_check": "No measured wall energy, barrier or binding energy was found for HfO₂ or ZrO₂, so these values are unchecked. Of the first twelve 180° walls calculated in Hf₀.₅Zr₀.₅O₂, the main method's lowest is the one that is locally Pbca, which is the one that has been imaged (PMC8814215). That is a weak test, since earlier calculations agree. A preprint's line scans find more La at two of HfO₂'s walls than in the domains (arXiv:2603.15041), and our mark, set beforehand, was that La paired with a vacancy binds by over 0.05 eV at more than half of the walls. It does so at four of the six that were calculated, one of them by only 0.07 eV, and the other two give no binding, since the vacancy hops. That too is weak, as it tests only a sign, and our rule for telling a hop was settled after those runs.", "wall_energy_mJ_per_m2": {"r²SCAN+rVV10": -30.5, "r²SCAN": -19.1, "PBEsol": -24.0, "LDA": -32.1, "HSE06": -12.4}, "barrier_to_one_step_mJ_per_m2": {"r²SCAN+rVV10": 208.7, "r²SCAN": 214.8, "PBEsol": 208.4, "LDA": 221.4, "HSE06": 242.7}, "agreement": "The methods agree on the sign of the wall's energy, and span 61% of the largest value. The methods agree on the sign of the barrier, and span 14% of the largest value.", "frame": "The wall lies in the xy plane, with the domain A above it and B below, and a step moves it upwards, so that B grows. From the non-polar parent, A's cations are shifted against its anions towards +x, and B's towards −x, and at a 90° wall both towards +z as well. A row is a line of atoms along x.", "in_r²SCAN+rVV10": {"single_domain": {"lattice_Å": {"a": 5.251, "b": 5.039, "c": 5.063}, "change_of_polarisation_as_the_wall_passes_by_Berry_phases_µC_per_cm2": 134.2}, "expansion_across_the_wall_pm": -3, "offset_of_A's_cation_lattice_from_B's_along_x_and_y_pm": [-8, 1], "rows_across_the_wall": {"columns": "element, height above the wall (Å), shift along x (Å) from the middle of its four cations in the cubic parent", "rows": ["O -7.6 0.576", "O -7.6 0.578", "O -5.0 0.002", "O -5.0 0.002", "O -2.5 0.605", "O -2.5 0.616", "O 0.0 0.014", "O 0.0 -0.014", "O 2.5 -0.616", "O 2.5 -0.605", "O 5.0 -0.002", "O 5.0 -0.002", "O 7.6 -0.578", "O 7.6 -0.577"]}, "bonds_and_charges": {"about": "An ion's neighbours are the counter-ions within 1.27 times the mean of its three shortest bonds.", "in_a_domain": {"O": {"least_and_most_Bader_charge": [-1.36, -1.34]}, "Hf": {"ions_by_number_of_neighbours": {"7": 2}, "shortest_mean_longest_bond_Å": [2.029, 2.144, 2.23], "least_and_most_Bader_charge": [2.73, 2.73]}, "Zr": {"ions_by_number_of_neighbours": {"7": 2}, "shortest_mean_longest_bond_Å": [2.035, 2.159, 2.252], "least_and_most_Bader_charge": [2.69, 2.69]}}, "within_2.9_Å_of_the_wall": {"O": {"least_and_most_Bader_charge": [-1.36, -1.34]}, "Hf": {"ions_by_number_of_neighbours": {"7": 2}, "shortest_mean_longest_bond_Å": [2.03, 2.142, 2.212], "least_and_most_Bader_charge": [2.73, 2.73]}, "Zr": {"ions_by_number_of_neighbours": {"7": 2}, "shortest_mean_longest_bond_Å": [2.038, 2.157, 2.226], "least_and_most_Bader_charge": [2.69, 2.69]}}, "the_same_at_the_top_of_the_step": {"Zr": {"ions_by_number_of_neighbours": {"6": 1, "7": 2}, "shortest_mean_longest_bond_Å": [2.009, 2.148, 2.235], "least_and_most_Bader_charge": [2.68, 2.69]}, "Hf": {"ions_by_number_of_neighbours": {"6": 1, "7": 2}, "shortest_mean_longest_bond_Å": [2.007, 2.132, 2.218], "least_and_most_Bader_charge": [2.72, 2.73]}, "O": {"least_and_most_Bader_charge": [-1.36, -1.34]}}}, "step": {"wall's_area_in_the_cell_Å2": 26.6, "images'_energies_meV": [0, 10, 41, 210, 345, 35, 346, 209, 47, 11, 0], "share_of_the_step's_dipole_by_formal_charges": [0.0, 0.01, 0.03, 0.14, 0.27, 0.5, 0.73, 0.86, 0.96, 0.99, 1.0], "furthest_move": "O, by 1.24 Å", "order": "The cell's 2 moving rows go partly out of step."}}, "in_r²SCAN": {"lattice_Å": {"a": 5.266, "b": 5.051, "c": 5.078}, "change_of_polarisation_as_the_wall_passes_by_Berry_phases_µC_per_cm2": 137.1}, "in_PBEsol": {"lattice_Å": {"a": 5.242, "b": 5.034, "c": 5.056}, "change_of_polarisation_as_the_wall_passes_by_Berry_phases_µC_per_cm2": 133.9}, "band_edges": {"about": "On the k-mesh, with the potentials lined up in the middles of the domains.", "r²SCAN+rVV10": {"gap_of_a_single_domain_eV": 4.615, "gap_of_the_cell_with_walls_eV": 4.516, "shifts_of_its_valence_and_conduction_edges_eV": [-0.01, -0.11]}, "HSE06": {"gap_of_a_single_domain_eV": 5.743, "gap_of_the_cell_with_walls_eV": 5.637, "shifts_of_its_valence_and_conduction_edges_eV": [-0.01, -0.12]}}, "structure_in_r²SCAN+rVV10": {"about": "The atoms within 5.5 Å of the plane where the domains were joined, in Å.", "cell": [[5.063, 0.0, 0.0], [0.0, 5.251, 0.0], [0.0, 0.014, 55.362]], "atoms": ["O 1.311 1.382 -4.825", "O 3.841 1.223 -4.819", "O 1.309 4.030 -5.234", "O 3.842 3.866 -5.228", "Zr 0.041 2.796 -3.853", "Hf 2.579 -0.173 -3.861", "O -0.616 1.953 -2.112", "O 1.891 0.667 -2.137", "O -0.629 4.582 -2.881", "O 1.926 3.300 -2.907", "Hf 0.023 0.177 -1.155", "Zr 2.552 2.447 -1.165", "O 1.283 1.361 0.225", "O 3.812 1.243 0.219", "O 1.253 3.890 -0.228", "O 3.786 4.007 -0.222", "Zr -0.016 2.804 1.162", "Hf 2.513 -0.177 1.152", "O 0.610 1.951 2.904", "O 3.165 0.669 2.878", "O 0.644 4.584 2.134", "O 3.152 3.298 2.109", "Hf -0.043 0.172 3.858", "Zr 2.495 2.455 3.850", "O 1.227 1.221 5.231", "O 3.757 1.385 5.225", "O 1.225 3.869 4.822", "O 3.758 4.028 4.816"]}, "run_times": ["r²SCAN+rVV10 relaxation of the unit cell in our DFT code, with starts or steps proposed by the learned potential PET-MAD, and its Berry phases (12 atoms): 67 s on 8 vCPUs (AMD EPYC).", "r²SCAN+rVV10 relaxations and elastic bands of a clean wall in our DFT code, with starts or steps proposed by the learned potential PET-MAD and a rough term for long-range fields (132 atoms): 11,582 s on 16 vCPUs (AMD EPYC).", "r²SCAN+rVV10 single points in our DFT code, with a search for lower electronic states (132 atoms): 1,460 s on 16 vCPUs (Intel Xeon).", "LDA relaxation of the unit cell in our DFT code, with starts or steps proposed by the learned potential PET-MAD, and its Berry phases (12 atoms): 161 s on 8 vCPUs (Intel Xeon).", "LDA single points in our DFT code, with a search for lower electronic states (132 atoms): 436 s on 16 vCPUs (Intel Xeon).", "HSE06 relaxation of the unit cell in our DFT code, with starts or steps proposed by the learned potential PET-MAD (12 atoms): 289 s on 8 vCPUs (Intel Xeon).", "HSE06 single points in our DFT code, with a search for lower electronic states (132 atoms): 135 s on one H100.", "r²SCAN relaxation of the unit cell in our DFT code, with starts or steps proposed by the learned potential PET-MAD, and its Berry phases (12 atoms): 382 s on 8 vCPUs (Intel Xeon).", "r²SCAN relaxations and elastic bands of a clean wall in our DFT code, with starts or steps proposed by the learned potential PET-MAD and a rough term for long-range fields (132 atoms): 11,738 s on 16 vCPUs (AMD EPYC 9755).", "r²SCAN single points in our DFT code, with a search for lower electronic states (132 atoms): 794 s on 16 vCPUs (AMD EPYC).", "PBEsol relaxation of the unit cell in our DFT code, with starts or steps proposed by the learned potential PET-MAD, and its Berry phases (12 atoms): 91 s on 8 vCPUs (AMD EPYC).", "PBEsol relaxations and elastic bands of a clean wall in our DFT code, with starts or steps proposed by the learned potential PET-MAD and a rough term for long-range fields (132 atoms): 14,225 s on 16 vCPUs (Intel Xeon).", "PBEsol single points in our DFT code, with a search for lower electronic states (132 atoms): 197 s on 16 vCPUs (AMD EPYC)."]}